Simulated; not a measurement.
{"formula": "Cu2MgSiSe2S2", "space_group": "Fmm2", "property": "point defect", "of": {"defect": "P on Si's site"}, "method": {"name": "HSE06 supercell at one k-point, with the atoms held where r²SCAN left them after a search in PBEsol, and corrected for its size", "program": "VASP 6.6.1, with our DFT code for the band gap and the permittivities, and pydefect 0.10.1 for the correction"}, "notes": ["Charges from +1 to −3 were calculated, in a supercell of 48 atoms whose images lie 10.2 Å apart. There, at one mean-value k-point, away from Γ, VASP relaxed 19 defect structures with PBEsol, and then, with r²SCAN, the best at each charge that the defect held. A relaxation stops, often at its first step in the second functional, once it is predicted to gain under 4 meV more in the first or 8 meV in the second, and that gain is counted. One that runs out of steps may have up to 50 meV left. The size correction (after Kumagai and Oba) uses a static permittivity of 8.5 to 8.9 by axis.", "Only the nearest neighbours are listed, so longer bonds may be left out.", "The remaining notes are on the crystal's structure and ground state.", "r²SCAN puts Cu's and Ag's filled d levels too high, so such a compound's gap is typically 0.6 to 1.1 eV too narrow, and can close."], "caution": "Some of these results are doubtful; see the notes after them.", "structure": {"cell": {"a": 7.811, "b": 7.832, "c": 10.548}, "sites": [["Cu", "8b", 0.25, 0.25, 0], ["Mg", "4a", 0, 0, 0.2234], ["Si", "4a", 0, 0, 0.7328], ["Se", "8c", 0, 0.2318, 0.864], ["S", "8d", 0.2214, 0, 0.6101]], "relaxed_in": "r²SCAN", "starting_structure": "a calculated one from the Open Quantum Materials Database"}, "values": {"host_band_gap_eV": 2.41, "stable_charges": [1, 0, -1], "transition_levels": [{"charges": "+1/0", "above_valence_band_eV": 1.45, "below_conduction_band_eV": 0.96}, {"charges": "0/-1", "above_valence_band_eV": 1.55, "below_conduction_band_eV": 0.85}]}, "ground_state": {"method": "r²SCAN", "program": "our DFT code", "energy_above_hull_meV_per_atom": 25, "magnetic_order": "none"}, "notes_on_the_results": {"notes": ["VASP then ran HSE06 on five of the defect's structures and on the perfect cell, with the atoms held. Those are the states that were stable in r²SCAN or might become so, and the hybrid hasn't tested any other charge. The valence-band top is the perfect cell's highest level, moved by r²SCAN's step from its k-point to the true top, and the gap of 2.4 eV is HSE06's by our DFT code.", "As the Fermi level rises through the gap, the defect's charge goes from +1 to 0, then −1. (+1/0) lies 1.45 eV above the valence-band top and 0.96 eV below the conduction-band bottom. (0/−1) lies 1.55 eV above the valence-band top and 0.85 eV below the conduction-band bottom.", "Counting from the valence-band top, the study from r²SCAN's energies, in the same gap, has (+1/0) at 1.37 eV; (0/−1) at 1.61 eV.", "At a charge of +1, it has 2 S at 2.13 Å and 2 Se at 2.27 Å, where Si had 2 S at 2.16 Å and 2 Se at 2.28 Å. At a charge of 0, with one unpaired electron and 77% of the atoms' spin on two S, one P and two Se, it has 2 S at 2.20 to 2.32 Å and 2 Se at 2.34 to 2.37 Å, where Si had 2 S at 2.16 Å and 2 Se at 2.28 Å. At a charge of −1, it has 2 S at 2.34 to 2.57 Å and 2 Se at 2.39 Å, where Si had 2 S at 2.16 Å and 2 Se at 2.28 Å.", "The charge 0 is stable by only 0.05 eV, which is within this method's error, so it may not be stable at all. HSE06 often makes so wide a gap too narrow, by a few tenths of an eV or, in the widest, by over 2 eV, so levels may lie further from one edge or both than is given, and one just inside the true gap may be missed."], "on_the_method": {"known_error": "Twenty donors' levels were 0.13 eV from measured ones on average, but the eight deeper than 0.1 eV were 0.3 off and the worst 1.2."}}, "run_times": {"this_property": ["Our DFT code, r²SCAN single point (8 atoms, 4×4×4 k-mesh): 8 s on 4 vCPUs (AMD EPYC).", "Our DFT code, HSE06 single point with band energies (8 atoms, 4×4×4 k-mesh, bands at 3 k-points): 46 s on 16 vCPUs (AMD EPYC).", "Our DFT code, r²SCAN single point with band energies (8 atoms, 128 k-points, bands at 4 k-points): 9 s on 4 vCPUs (AMD EPYC).", "Our DFT code, r²SCAN DFPT Γ-point phonons, permittivity and Born charges with their ground state (8 atoms, 96 k-points, further k-points of its own for the field's response): 42 s on 16 vCPUs (AMD EPYC).", "pydefect, finite-size charge corrections, 24 runs: 2 to 3 s each on 4 vCPUs (AMD EPYC), summing to 67 s.", "Its runs, timed or not, include those on the perfect crystal, and the semilocal search for the defect's structures."]}}